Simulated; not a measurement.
{"film": "amorphous MgAl₂O₄", "guest": "Tl", "method": "Plane-wave PAW DFT in our DFT code, at Γ, in fixed periodic cells with one added atom of the guest. Many starts were proposed by a learned potential, and r²SCAN found every structure here, with a cutoff of 330 eV, coarse grids and a held total spin. Energies are single points at those structures, with a free spin and the program's search for lower electronic states, in r²SCAN, r²SCAN+rVV10 and PBEsol at 570 eV, and in HSE06 and DD-PBE0 at 510 eV. (The cutoffs are smooth, and the program's warnings quote their upper ends, 10% higher.) Another method may prefer another site, spin or path than r²SCAN's. DD-PBE0 is PBE0 with 1/ε∞ of exact exchange, here 0.36. A full shell with a wide gap was tested for a magnetic state only in r²SCAN. There is no spin–orbit coupling, and no thermal or zero-point term. A cell's highest filled and lowest empty Kohn–Sham levels are given where they lie at the guest, shifted for its images, which can put them outside the gap.", "cells": "The film is modelled by 6 periodic cells, with no surface, which were chosen from 8 for a low energy and a wide gap. First the learned potential PET-MAD-S 1.6 quenched them from the melt at a median rate of about 60 K/ps, with springs to keep hot anions from pairing. r²SCAN, in an earlier build of our DFT code, then aged each by keeping whichever of over 100 local disturbances lowered it, and r²SCAN+rVV10 relaxed it to zero stress. This record uses 2 of them.", "check_against_measurements": "We found no measured energy of solution or charge level to check these against. Ten ions' bonds in silica, two silicate glasses and As₂Se₃ were a mean of 3.7% from those in X-ray absorption, and mostly too long, which missed our mark of 3%. The measured ions have compensating charges nearby, which these lack, and six are in a glass of another composition.", "known_errors": "Cells scatter by a median 0.14 eV, and in 10 trials another seed's first search moved the stablest energy by a mean of 0.15 eV (each about 6% of a typical one), and at worst by 0.65 eV. In cells four times as large, 9 energies at charge +1 moved by a mean of 0.02 eV (about 1%), 16 at +2 by 0.10 eV (2%), and 10 at higher charges by 0.25 eV (5%), and at worst by 0.53 eV. About a tenth of charged sites have a potential that is centred away from the guest, and can be further off. VASP's r²SCAN, at the same structures, differed from 21 energies of solution by a mean of 0.04 eV (1.5%). A search twice as hard found a site over 0.1 eV lower for 16 of 81 charges, and ended that much higher for 3. Real films have rarer and deeper sites, and other defects, than a few small cells do, and their density may differ.", "film_alone": {"atoms_in_a_cell": {"Al": 30, "Mg": 15, "O": 60}, "density_g_per_cm3": 3.11, "r²SCAN_permittivity_at_Γ_as_a_median_of_three_cells": {"static": 8.49, "optical": 2.79}, "gap_at_Γ_eV": {"r²SCAN": 4.29, "r²SCAN+rVV10": 4.22, "PBEsol": 3.54, "HSE06": 5.33, "DD-PBE0": 7.17}}, "definitions": "An energy of solution is that of moving one atom from its own crystal (hcp Tl, relaxed in each semilocal method on a dense mesh), or from the vacuum, to the lowest site found in a cell. Any electrons go to or from the middle of that method's gap. A real contact sets another Fermi level, and each eV higher adds the charge × 1 eV, so a negative energy needn't mean that the metal dissolves. A charge is the whole cell's, and needn't be the guest's oxidation state. Its images are corrected by Kumagai and Oba's scheme. Charges from 0 to +3 were tried. A learned potential relaxed over 100 starts in a cell, in its voids and its bonds, and at each charge r²SCAN relaxed the lowest few and some others. In cell 1 r²SCAN also started from low sites found there for Ti, Fe and Ru. In cell 2 r²SCAN also started from low sites found there for Sb, Sn and Pb. The guest replaces no atom, so a slow reaction with the film could end lower. A charge has values only if r²SCAN leaves no loose electron, hole or spin in the film in at least half of the cells, though the film's own bonds may take up or give a pair of electrons. A level under 0 or over the gap lies in a band. Two of the film's atoms count as bonded up to 0.33 Å over their covalent radii's sum, unless both are Si, Ge, B or P and they share two or more N, O or C neighbours. A bond is listed as broken or made only if their distance also changes by over 0.5 Å, and a metal's contacts with metals, Si or Ge aren't listed.", "stablest_charge_at_mid-gap": {"r²SCAN": "+1", "r²SCAN+rVV10": "+1", "PBEsol": "+1", "HSE06": "+1", "DD-PBE0": "+1"}, "its_mean_energy_of_solution_eV": {"from_its_crystal": {"r²SCAN": 1.26, "r²SCAN+rVV10": 1.01, "PBEsol": 1.03}, "from_the_free_atom": {"r²SCAN": -0.82, "r²SCAN+rVV10": -1.34, "PBEsol": -1.36, "HSE06": -0.7, "DD-PBE0": -0.91}}, "references'_moments_μB": {"the_free_atom": 1.0}, "mean_charge_levels_over_the_valence_edge_eV": {"r²SCAN": {"+3/+1": 0.66, "+1/0": 4.05}, "r²SCAN+rVV10": {"+3/+1": 0.67, "+1/0": 4.01}, "PBEsol": {"+3/+1": 0.48, "+1/0": 3.67}, "HSE06": {"+3/+1": 1.51, "+1/0": 4.91}, "DD-PBE0": {"+3/+1": 2.61, "+1/0": 6.04}}, "methods_agree_on": {"the_stablest_charge": true, "the_sign_from_its_crystal": true, "the_sign_from_the_free_atom": true}, "by_charge": {"0": {"mean_from_its_crystal_eV": {"r²SCAN": 3.16, "r²SCAN+rVV10": 2.91, "PBEsol": 2.93}, "mean_from_the_free_atom_eV": {"r²SCAN": 1.08, "r²SCAN+rVV10": 0.56, "PBEsol": 0.55, "HSE06": 1.55, "DD-PBE0": 1.54}, "r²SCAN_lowest_sites": {"cell 1": {"from_its_crystal_eV": 4.25, "film's_bonds_changed": {"broken": {"Al–O": 1, "Mg–O": 3}, "made": {"Al–O": 1, "Mg–O": 2}}, "neighbours_Å": "O 2.48, O 2.61, Mg 2.72, Mg 2.87", "guest's_Bader_charge_e": -0.01, "cell's_moment_μB": 1.0, "guest's_Hirshfeld_moment_μB": 0.41, "highest_filled_level": {"over_the_film's_valence_edge_eV": 3.54, "share_on_the_guest": 0.37}, "atoms_within_3.6_Å_of_the_guest_xyz": "O -1.36 2.07 0.06; O 0.47 -2.55 0.27; O 1.93 -1.22 -1.48; Mg -0.27 0.21 -2.70; O -2.64 -0.63 0.52; Mg 1.95 0.90 1.91; O 2.71 0.98 -0.04; Mg -2.23 1.06 1.57; O -0.61 -1.68 -2.32; Al 1.41 -1.97 1.70; Al 0.79 -2.54 -1.56; Al -0.03 3.01 0.78; Al 2.09 1.95 -1.43; O 1.23 -0.67 2.92; O 1.24 1.41 -2.85; O 0.99 3.18 -0.77; Al 3.32 -0.64 -0.55; O -1.94 1.19 -2.60; O 3.01 -1.70 0.96; Al -2.38 2.33 -1.32"}, "cell 2": {"from_its_crystal_eV": 2.07, "film's_bonds_changed": {"made": {"Mg–O": 1}}, "neighbours_Å": "O 2.62, O 2.70, Mg 3.21", "guest's_Bader_charge_e": 0.7, "cell's_moment_μB": 1.0, "atoms_within_3.6_Å_of_the_guest_xyz": "O 1.58 2.08 0.03; O 0.02 1.06 2.48; O -1.11 0.45 -2.45; O 0.17 -2.20 -1.83; O -2.64 1.23 -0.06; O 0.81 -2.63 1.07; O 1.55 0.59 -2.46; O 2.69 -1.35 -0.53; Al -1.13 -1.32 -2.62; Mg 1.94 1.58 1.98; Mg -3.13 -0.68 0.20; Al 2.38 -1.88 1.21; O -2.37 -1.07 2.00; O -2.49 -1.64 -1.40; Al -1.30 -0.01 3.03; Al -2.44 1.39 -1.80; Al 2.41 1.78 -1.56; Al 0.49 -3.32 -0.52; Mg 1.92 -1.44 -2.41; O 3.13 -0.11 1.55"}}}, "+1": {"mean_from_its_crystal_eV": {"r²SCAN": 1.26, "r²SCAN+rVV10": 1.01, "PBEsol": 1.03}, "mean_from_the_free_atom_eV": {"r²SCAN": -0.82, "r²SCAN+rVV10": -1.34, "PBEsol": -1.36, "HSE06": -0.7, "DD-PBE0": -0.91}, "r²SCAN_lowest_sites": {"cell 1": {"from_its_crystal_eV": 2.31, "charge_correction_in_that_eV": 0.25, "film's_bonds_changed": {"made": {"Mg–O": 1}}, "neighbours_Å": "O 2.32, O 2.46, O 2.53, Al 2.59", "guest's_Bader_charge_e": 0.6, "cell's_moment_μB": 0, "highest_filled_level": {"over_the_film's_valence_edge_eV": 0.16, "share_on_the_guest": 0.28}, "atoms_within_3.6_Å_of_the_guest_xyz": "O -0.99 -0.83 1.92; O -2.15 -0.69 -0.98; O 0.41 2.48 0.32; Al 2.50 -0.62 -0.27; O 2.28 -0.58 1.61; O 1.60 -2.36 -0.20; Al -0.92 2.61 -0.88; O 1.97 -0.81 -2.05; O -1.47 1.50 -2.14; Al -1.44 -0.23 -2.65; O 2.73 1.15 -0.61; Al -2.24 -1.80 1.11; Al -3.11 0.59 -0.28; O -2.38 2.11 0.23; Mg 0.88 -1.62 2.62; Al 1.00 -2.38 -2.07; O -0.71 -1.90 -2.69; Al 2.15 2.64 0.06; Mg 2.09 1.27 -2.48; Al -1.26 0.28 3.29; O -1.69 -3.11 0.05"}, "cell 2": {"from_its_crystal_eV": 0.21, "charge_correction_in_that_eV": 0.22, "film's_bonds_changed": "none", "neighbours_Å": "O 2.63, O 2.69, Mg 3.19", "guest's_Bader_charge_e": 0.71, "cell's_moment_μB": 0, "highest_filled_level": {"over_the_film's_valence_edge_eV": -0.16, "share_on_the_guest": 0.28}, "atoms_within_3.6_Å_of_the_guest_xyz": "O 1.62 2.07 0.06; O 0.03 1.06 2.48; O -1.14 0.45 -2.43; O 0.12 -2.21 -1.82; O 1.52 0.60 -2.43; O -2.67 1.25 -0.06; O 0.86 -2.68 1.08; O 2.67 -1.35 -0.56; Al -1.19 -1.32 -2.62; Mg 1.95 1.54 1.98; Mg -3.11 -0.68 0.21; O -2.31 -1.07 1.98; Al -1.26 -0.03 3.04; Al 2.41 -1.90 1.19; O -2.54 -1.66 -1.40; Al -2.46 1.40 -1.79; Al 2.42 1.74 -1.53; Mg 1.86 -1.42 -2.41; Al 0.51 -3.32 -0.53; O 3.16 -0.15 1.53"}}}, "+2": {"mean_from_its_crystal_eV": {"r²SCAN": 3.09, "r²SCAN+rVV10": 2.78, "PBEsol": 2.56}, "mean_from_the_free_atom_eV": {"r²SCAN": 1.01, "r²SCAN+rVV10": 0.42, "PBEsol": 0.18, "HSE06": 0.93, "DD-PBE0": 0.65}, "r²SCAN_lowest_sites": {"cell 1": {"from_its_crystal_eV": 3.69, "charge_correction_in_that_eV": 0.71, "film's_bonds_changed": {"broken": {"Mg–O": 4}, "made": {"Mg–O": 4}}, "neighbours_Å": "O 2.23, O 2.28, O 2.38, O 2.54", "guest's_Bader_charge_e": 1.1, "cell's_moment_μB": 1.0, "guest's_Hirshfeld_moment_μB": 0.33, "highest_filled_level": {"over_the_film's_valence_edge_eV": 0.71, "share_on_the_guest": 0.34}, "lowest_empty_level": {"over_the_film's_valence_edge_eV": 1.49, "share_on_the_guest": 0.33}, "atoms_within_3.6_Å_of_the_guest_xyz": "O -1.05 -1.25 1.51; O -0.07 1.92 -1.23; O 0.80 -1.03 -1.98; O 1.65 1.29 1.42; O -2.01 -0.87 -1.79; Al -0.58 -0.43 -3.00; O -1.06 1.94 2.18; Al 2.86 0.05 1.21; O 2.23 -1.56 1.51; Mg -2.13 0.25 2.25; Mg -1.10 2.91 0.41; O 3.20 -0.03 -0.49; O -2.57 1.91 -0.60; Al 2.55 -0.51 -2.02; Al -0.98 -2.95 1.28; Al 0.62 1.58 2.95; O 0.67 -0.16 3.37; Mg 0.34 -2.97 -1.83; Al -1.65 2.28 -2.11"}, "cell 2": {"from_its_crystal_eV": 2.48, "charge_correction_in_that_eV": 0.84, "film's_bonds_changed": "none", "neighbours_Å": "O 2.43, O 2.49, O 2.53, O 2.70", "guest's_Bader_charge_e": 1.1, "cell's_moment_μB": 1.0, "guest's_Hirshfeld_moment_μB": 0.35, "highest_filled_level": {"over_the_film's_valence_edge_eV": -0.62, "share_on_the_guest": 0.32}, "lowest_empty_level": {"over_the_film's_valence_edge_eV": -0.06, "share_on_the_guest": 0.35}, "atoms_within_3.6_Å_of_the_guest_xyz": "O 1.50 1.91 0.15; O -1.14 0.36 -2.18; O -0.07 0.88 2.37; O 0.06 -2.18 -1.60; O 1.46 0.48 -2.31; O -2.70 1.12 0.06; O 2.57 -1.41 -0.42; O 0.75 -2.70 1.20; Al -1.28 -1.42 -2.49; Mg 1.90 1.43 2.12; Al 2.39 1.64 -1.44; Mg 1.80 -1.53 -2.29; Mg -3.19 -0.80 0.32; Al -2.54 1.30 -1.67; O -2.32 -1.22 2.05; Al 2.34 -2.00 1.34; Al -1.29 -0.20 3.13; O -2.63 -1.77 -1.30; Al 0.42 -3.39 -0.38; O 3.10 -0.26 1.66"}}}, "+3": {"mean_from_its_crystal_eV": {"r²SCAN": 4.23, "r²SCAN+rVV10": 3.89, "PBEsol": 3.61}, "mean_from_the_free_atom_eV": {"r²SCAN": 2.15, "r²SCAN+rVV10": 1.54, "PBEsol": 1.22, "HSE06": 1.61, "DD-PBE0": 1.04}, "r²SCAN_lowest_sites": {"cell 1": {"from_its_crystal_eV": 4.47, "charge_correction_in_that_eV": 1.51, "film's_bonds_changed": {"broken": {"Mg–O": 5}, "made": {"Mg–O": 5}}, "neighbours_Å": "O 2.07, O 2.15, O 2.24, O 2.29, O 2.43, O 2.62", "guest's_Bader_charge_e": 1.6, "cell's_moment_μB": 0, "lowest_empty_level": {"over_the_film's_valence_edge_eV": 1.98, "share_on_the_guest": 0.3}, "atoms_within_3.6_Å_of_the_guest_xyz": "O 0.47 -0.47 -1.96; O 0.92 -0.13 1.94; O -1.41 1.73 0.17; O -0.96 -1.70 1.21; O 1.91 1.48 -0.23; O -2.10 -0.77 -1.36; Al 0.17 1.32 2.59; Al -2.56 1.02 -1.10; O 2.31 -1.84 -0.50; Mg 2.10 0.71 -2.06; Al 0.46 -1.89 2.41; Al -1.00 -0.23 -2.97; Mg 1.06 -2.37 -1.84; O -1.47 1.46 -2.49; O -1.60 0.93 2.80; O 0.67 2.80 1.74; O -3.44 0.39 0.41; Al 1.48 3.18 0.19; Al 3.24 1.11 0.98; Al -3.30 -1.37 0.04"}, "cell 2": {"from_its_crystal_eV": 3.99, "charge_correction_in_that_eV": 1.49, "film's_bonds_changed": {"broken": {"Al–O": 8, "Mg–O": 10}, "made": {"Al–O": 8, "Mg–O": 10}}, "neighbours_Å": "O 2.08, O 2.12, O 2.28, O 2.54, O 2.59", "guest's_Bader_charge_e": 1.6, "cell's_moment_μB": 0, "lowest_empty_level": {"over_the_film's_valence_edge_eV": 1.27, "share_on_the_guest": 0.38}, "atoms_within_3.6_Å_of_the_guest_xyz": "O 1.28 -0.70 -1.48; O -0.99 1.09 1.52; O 0.90 -1.00 1.85; O 2.36 0.72 0.61; O 0.28 2.32 -1.11; O -0.10 -2.72 0.26; Al 2.73 0.21 -1.03; Al 1.51 -2.60 1.31; Mg 1.95 2.64 0.00; Al -2.64 0.32 1.98; Mg 0.00 -0.04 3.35; O -1.12 -1.82 -2.63; Al 2.67 -0.26 2.13; Al -0.61 -3.05 -1.43; O -1.79 -1.11 2.77"}}}}, "doubts": ["Some of these results are doubtful; see the notes after them."], "notes_on_the_results": {"doubts": ["At charge 0 in cell 2, in r²SCAN, r²SCAN+rVV10, PBEsol, HSE06 and DD-PBE0, an electron lies in the film, away from the guest."]}, "run_times": ["the guest's starting places, by geometry alone, 2 runs: 7 s each on 4 vCPUs (AMD EPYC 9755).", "relaxations with a learned potential, and not DFT, 16 runs (106 atoms): 3 to 20 s each on one shared H100.", "relaxations at each charge, in r²SCAN at the searches' cutoff, in our DFT code, 2 runs (106 atoms): 61 to 68 s each on one H100.", "relaxations at each charge, in r²SCAN at the searches' cutoff, in our DFT code, 8 runs (106 atoms): 123 to 367 s each on 4 vCPUs (AMD EPYC 9755).", "relaxations of the film with the guest taken out, in r²SCAN at the searches' cutoff, in our DFT code, 4 runs (105 atoms): 111 to 363 s each on 4 vCPUs (AMD EPYC 9755).", "single points in r²SCAN, with the search for lower states, in our DFT code, 3 runs (105 atoms): 41 to 101 s each on 8 vCPUs (AMD EPYC 9755).", "single points in r²SCAN, then r²SCAN+rVV10, then PBEsol, with the search for lower states, in our DFT code, 10 runs (105 to 106 atoms): 49 to 267 s each on 8 vCPUs (AMD EPYC, AMD EPYC 9755).", "single points in HSE06, then DD-PBE0, with the search for lower states, in our DFT code, 2 runs (105 atoms): 14 to 19 s each on one H200.", "single points in HSE06, then DD-PBE0, with the search for lower states, in our DFT code, 8 runs (106 atoms): 14 to 32 s each on one H100.", "the free atom in r²SCAN, in our DFT code (1 atoms): 1,729 s on 8 vCPUs (Intel Xeon).", "the free atom in r²SCAN+rVV10, in our DFT code (1 atoms): 663 s on 8 vCPUs (AMD EPYC).", "the free atom in PBEsol, in our DFT code (1 atoms): 1,357 s on 8 vCPUs (Intel Xeon).", "the free atom in HSE06, in our DFT code (1 atoms): 475 s on 8 vCPUs (Intel Xeon).", "the free atom in DD-PBE0, in our DFT code (1 atoms): 887 s on 8 vCPUs (Intel Xeon).", "the guest's own crystal, relaxed in r²SCAN, in our DFT code (2 atoms): 27 s on 8 vCPUs (AMD EPYC).", "the guest's own crystal, relaxed in r²SCAN+rVV10, in our DFT code (2 atoms): 35 s on 8 vCPUs (Intel Xeon).", "the guest's own crystal, relaxed in PBEsol, in our DFT code (2 atoms): 21 s on 8 vCPUs (Intel Xeon)."]}